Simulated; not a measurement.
{"conductor": "Ru (hcp)", "boundary": "(20-21)[1-210] symmetric tilt boundary", "disorientation_deg": 31, "guest": "W", "series": ["The resistance that guests add to the (20-21)[1-210] symmetric tilt boundary of Ru (hcp)", "The resistance that W adds to conductors' grain boundaries"], "method": "Landauer transmission at zero bias between two semi-infinite perfect crystals, from plane-wave PAW DFT in our DFT code, in r²SCAN, PBEsol and LAK (the meta-GGA of Lebeda, Aschebrock and Kümmel), all on one structure. The junction's potential comes from a slab of 86 atoms, with about 15 Å or more of each crystal, k-points that span 38 Å or more, a Gaussian smearing of 0.1 eV and no search for lower electronic states. Each crystal's potential comes from a bulk run of its own. The plane waves fade out smoothly around 450 eV in r²SCAN, 360 eV in PBEsol and 570 eV in LAK. The conductance per area, G, is averaged over the electrons' energies at 300 K, with the atoms at rest, and is summed over 1,310 inequivalent k-points in r²SCAN, which the program refined. With G₁ and G₂ the perfect crystals' ballistic conductances, the specific resistance is 1/G − (1/G₁ + 1/G₂)/2, a formula that takes the arriving electrons' directions to be randomised. 1 fΩ m² is 10⁻¹⁵ Ω m². Those sizes and methods are of the cell with 4.18 guests per nm². The clean boundary has the same cutoffs, in its own repeat.", "structure_found_by": "The clean boundary is flat, ordered and at 0 K. 1,447 trials on interatomic potentials, ranked by the learned potential PET-MAD, proposed its forms. r²SCAN relaxed the best in a periodic bicrystal, whose boundaries are about 13 Å apart, and this is the lowest that ended soundly, or the simplest that ties with it. It was then set between two perfect crystals at r²SCAN's lattice, which were held at the offset of that bicrystal's grains, and r²SCAN relaxed the 19 Å between them again, in a slab with about 7 Å or more of each. At 1.39 guests per nm², a learned potential proposed the guest's sites, r²SCAN relaxed 7 of them, and the lowest sound one was taken. Each denser cell starts from that site in a smaller repeat, with no new search, so it needn't be the lowest form at its coverage, and whether it would form wasn't calculated. Every cell was relaxed as a bicrystal with guests at one of its two boundaries, whose grains could part and slide, and then between perfect crystals as the clean one was. The guests are an ordered array, and not a random one. The dilute guest had no moment over 0.1 μB, so no cell has spin.", "tests": "On 15 ordered grain boundaries in 11 conductors, 25 Å of each crystal in the slab changed the resistance by at most 0.5%. Relaxing a region about 10 Å thicker around each of those boundaries changed its resistance by at most 2%. As a second code, SIESTA with TBtrans repeated 200 of our smaller ordered boundaries in PBEsol, on the same structures and by the same formula. Of those, 95 had a guest, and 183 were drawn at random. It gave no result on 2 more. Our DFT code's whole resistance differed from SIESTA's by a median 1.3%, and by at most 20%. In seven null tests, in which the guest was the host's own atom in a shaken supercell, the resistance came within 1.5% of the clean boundary's, and our margin for a real change is twice that. Without the refined run, what the guests add in the main method moved by a median 0.2% of the clean boundary's resistance, and by at most 3%, in 51 cells of 19 cases. A null test at copper's coherent twin was then 3.6% off, so without that run the margin is 7% at a boundary that reflects under a tenth.", "lab_check": "We found no usable measurement of what a known amount of an impurity adds to a boundary's resistance. On elemental metals' clean boundaries this method missed its lab check, as in earlier studies, since real polycrystals resisted up to several times as much.", "the_dilute_site": {"about": "In r²SCAN, PBEsol and RPBE, on r²SCAN's structures, scaled to each method's lattice, at a fixed length and at 0 K. A negative energy favours the boundary over the guest's lowest site in the bulk. In 20 tests, twice the area moved such an energy by about 0.04 eV on average (3 to 6% of the mean size), and by 0.2 eV at most. The lab check above isn't of these energies.", "sort": "in place of Ru", "distance_from_the_boundary's_plane_A": 0.0, "segregation_energy_eV": {"r²SCAN": -0.2, "PBEsol": -0.24, "RPBE": -0.19}}, "by_coverage": [{"guests_per_nm2": 1.39, "guests'_spacing_along_their_rows_and_between_those_A": [8.1, 8.9], "doubts": ["Some of these results are doubtful; see the notes after them."], "results": {"r²SCAN": {"specific_resistance_fOhm_m2": 0.524, "conductance_per_fOhm_m2": 0.8407, "perfect_crystal's_ballistic_conductance_per_fOhm_m2": 1.5, "percent_of_channels_reflected": 44.0, "program's_estimate_of_the_k_sum's_error_in_the_conductance_percent": 0.7}, "PBEsol": {"specific_resistance_fOhm_m2": 0.529, "conductance_per_fOhm_m2": 0.8343, "perfect_crystal's_ballistic_conductance_per_fOhm_m2": 1.49, "percent_of_channels_reflected": 44.2, "program's_estimate_of_the_k_sum's_error_in_the_conductance_percent": 0.7}, "LAK": {"specific_resistance_fOhm_m2": 0.525, "conductance_per_fOhm_m2": 0.8407, "perfect_crystal's_ballistic_conductance_per_fOhm_m2": 1.5, "percent_of_channels_reflected": 44.1, "program's_estimate_of_the_k_sum's_error_in_the_conductance_percent": 0.7}}, "clean_boundary's_specific_resistance_fOhm_m2": {"r²SCAN": 0.466, "PBEsol": 0.472, "LAK": 0.466}, "added_resistance_fOhm_m2": {"r²SCAN": 0.057, "PBEsol": 0.057, "LAK": 0.059}, "added_as_percent_of_the_clean": {"r²SCAN": 12, "PBEsol": 12, "LAK": 13}, "agreement": "All 3 methods with a value have it raise the resistance, by 12% to 13%.", "in_r²SCAN": {"guest's_neighbours_within_1.25_times_its_shortest_bonds_A": {"Ru": [2.68, 2.68, 2.68, 2.68, 2.73, 2.73, 2.75, 2.75, 2.81, 2.81, 2.81, 2.81]}, "widening_over_the_clean_boundary_A": 0.02, "grains'_slide_from_the_start_A": 0.0, "largest_change_in_a_distance_under_3.5_A_from_the_start_A": 0.01, "guest's_Bader_charge_e": 0.89}, "notes_on_the_results": {"doubts": ["In r²SCAN and PBEsol and LAK this cell or the clean one lacks the second, refined self-consistent run, so their difference is less sure.", "In the transmission's longer slab r²SCAN leaves a force of 0.17 eV/Å on a relaxed atom."]}}, {"guests_per_nm2": 4.18, "guests'_spacing_along_their_rows_and_between_those_A": [2.7, 8.8], "doubts": ["Some of these results are doubtful; see the notes after them."], "results": {"r²SCAN": {"specific_resistance_fOhm_m2": 0.557, "conductance_per_fOhm_m2": 0.8176, "perfect_crystal's_ballistic_conductance_per_fOhm_m2": 1.5, "percent_of_channels_reflected": 45.6, "program's_estimate_of_the_k_sum's_error_in_the_conductance_percent": 0.7}, "PBEsol": {"specific_resistance_fOhm_m2": 0.563, "conductance_per_fOhm_m2": 0.8115, "perfect_crystal's_ballistic_conductance_per_fOhm_m2": 1.5, "percent_of_channels_reflected": 45.7, "program's_estimate_of_the_k_sum's_error_in_the_conductance_percent": 0.7}, "LAK": {"specific_resistance_fOhm_m2": 0.555, "conductance_per_fOhm_m2": 0.8195, "perfect_crystal's_ballistic_conductance_per_fOhm_m2": 1.5, "percent_of_channels_reflected": 45.5, "program's_estimate_of_the_k_sum's_error_in_the_conductance_percent": 0.7}}, "clean_boundary's_specific_resistance_fOhm_m2": {"r²SCAN": 0.466, "PBEsol": 0.472, "LAK": 0.466}, "added_resistance_fOhm_m2": {"r²SCAN": 0.091, "PBEsol": 0.091, "LAK": 0.089}, "added_as_percent_of_the_clean": {"r²SCAN": 19, "PBEsol": 19, "LAK": 19}, "agreement": "All 3 methods with a value have it raise the resistance, by 19%.", "in_r²SCAN": {"guest's_neighbours_within_1.25_times_its_shortest_bonds_A": {"Ru": [2.69, 2.69, 2.73, 2.73, 2.75, 2.75, 2.82, 2.82, 2.82, 2.82], "W": [2.7, 2.7]}, "widening_over_the_clean_boundary_A": 0.04, "grains'_slide_from_the_start_A": 0.01, "largest_change_in_a_distance_under_3.5_A_from_the_start_A": 0.06, "guest's_Bader_charge_e": 0.71}, "notes_on_the_results": {"doubts": ["In r²SCAN and PBEsol and LAK this cell or the clean one lacks the second, refined self-consistent run, so their difference is less sure.", "In the transmission's longer slab r²SCAN leaves a force of 0.17 eV/Å on a relaxed atom."]}}], "the_boundary": {"about": "In r²SCAN, for the clean boundary in the periodic bicrystal. A bond joins atoms within 3.24 Å. An atom is disturbed if its neighbours lie, as a root mean square, over a tenth of the shortest bond from their places in either grain.", "lattice_constants_A": [2.704, 2.704, 4.262], "energy_J_m2": 1.03, "excess_volume_A3_per_A2": 0.12, "repeat's_area_A2": 23.9, "the_boundary's_plane_is": "a mirror", "disturbed_atoms_per_nm2": 25.1, "net_bonds_missing_per_nm2": 12.5, "shortest_distances_A": {"bicrystal": {"Ru–Ru": 2.35}, "bulk": {"Ru–Ru": 2.64}}}, "structure_at_4.18_guests_per_nm2": {"guest's_place_among_the_atoms_between_counted_from_0": 17, "repeat_in_the_plane_A": [[2.7041, 0.0, 0.0], [-1.352, 8.8405, 0.0]], "lower_crystal": {"fills_the_heights_below_A": 2.88, "vectors_A": [[-2.7041, 0.0, 0.0], [-1.3521, -8.8405, 0.0], [0.0, -4.1101, 1.1291]], "atoms_A": [["Ru", 1.352, 1.236, 6.738], ["Ru", 2.704, -0.612, 8.055]]}, "atoms_between_A": [["Ru", 0.0, 4.725, 3.36], ["Ru", 1.352, 6.985, 3.54], ["Ru", 0.0, 0.612, 4.48], ["Ru", 1.352, 2.876, 4.668], ["Ru", 1.352, 5.347, 5.61], ["Ru", 0.0, 7.609, 5.8], ["Ru", 1.352, 1.227, 6.732], ["Ru", 0.0, 3.488, 6.917], ["Ru", 0.0, 5.975, 7.866], ["Ru", 1.352, 8.229, 8.065], ["Ru", 0.0, 1.854, 9.017], ["Ru", 1.352, 4.119, 9.145], ["Ru", 1.352, 6.573, 10.162], ["Ru", 0.0, 8.822, 10.349], ["Ru", 1.352, 2.487, 11.195], ["Ru", 0.0, 4.717, 11.378], ["Ru", 0.0, 0.693, 12.555], ["W", 0.0, 7.205, 12.555], ["Ru", 0.0, 4.716, 13.731], ["Ru", 1.352, 2.486, 13.915], ["Ru", 0.0, 8.82, 14.76], ["Ru", 1.352, 6.572, 14.947], ["Ru", 1.352, 4.118, 15.964], ["Ru", 0.0, 1.852, 16.093], ["Ru", 1.352, 8.227, 17.044], ["Ru", 0.0, 5.973, 17.244], ["Ru", 0.0, 3.486, 18.192], ["Ru", 1.352, 1.224, 18.377], ["Ru", 0.0, 7.607, 19.309], ["Ru", 1.352, 5.345, 19.5], ["Ru", 1.352, 2.873, 20.442], ["Ru", 0.0, 0.609, 20.629], ["Ru", 1.352, 6.982, 21.57], ["Ru", 0.0, 4.722, 21.75]], "upper_crystal": {"fills_the_heights_above_A": 22.229, "vectors_A": [[2.7041, 0.0, 0.0], [1.3521, 8.8405, 0.0], [0.0, 4.1101, 1.1291]], "atoms_A": [["Ru", 2.704, -0.615, 17.054], ["Ru", 1.352, 1.233, 18.372]]}}, "run_times": ["r²SCAN relaxation between two leads, in our DFT code (58 atoms): 13 s on one H200.", "r²SCAN relaxation of a bicrystal and its third vector, in our DFT code, 2 runs (132 atoms): 54 to 105 s each on 32 vCPUs (AMD EPYC).", "r²SCAN relaxation between two leads, in our DFT code, 2 runs (58 to 174 atoms): 289 to 293 s each on 32 vCPUs (AMD EPYC, Intel Xeon).", "r²SCAN transmission in our DFT code (258 atoms): 404 s on one H100.", "PBEsol transmission in our DFT code (258 atoms): 365 s on one H100.", "LAK transmission in our DFT code (258 atoms): 484 s on one H100.", "r²SCAN transmission in our DFT code, 2 runs (86 atoms): 397 to 1,111 s each on 32 vCPUs (AMD EPYC).", "PBEsol transmission in our DFT code, 2 runs (86 atoms): 585 to 1,562 s each on 32 vCPUs (Intel Xeon).", "LAK transmission in our DFT code, 2 runs (86 atoms): 1,309 to 2,266 s each on 32 vCPUs (AMD EPYC, AMD EPYC 9755).", "r²SCAN relaxation of a bicrystal and its third vector, in our DFT code, 2 runs (44 atoms): 81 to 136 s each on 16 vCPUs (Intel Xeon)."]}